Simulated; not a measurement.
{"formula": "Au3AlBi2", "space_group": "Pm", "property": "relaxed structure and formation energy", "method": {"name": "r²SCAN", "program": "our DFT code", "known_error": "On compounds other than oxides and halides in our tests, it missed measured formation enthalpies by 0.06 eV per atom and volumes by 1.6% on average. Its competing phases and elements may have used any of our builds. Put on one zero, their energies agreed within 0.13 meV per atom in nine of ten, but about one magnetic run in fifty ended in another state."}, "notes": ["The values with spin–orbit coupling rest on a further run, with no atom moved. All the others leave it out. In our tests on six compounds, our DFT code and VASP differed by 0.01 eV per atom on average in the coupling's effect on the formation energy.", "The hull is built from a list of measured and predicted phases of these elements, in the same method. Most of those were relaxed by a learned potential and then loosely by DFT, which in a few left the potential's cell as it was.", "In our tests the cohesive energies of 22 transition metals missed by 0.4 eV per atom on average, and a compound carries its elements' errors in proportion.", "Without spin–orbit coupling, which lowers free atoms of Tl, Pb, Bi and Po, the cohesive energy is too high.", "The states at the Fermi level are averaged over about 0.1 eV.", "A label such as Au1 counts that element's sites, in the structure's order.", "The formation energy is relative to fcc Au, fcc Al and rhombohedral Bi.", "Our list of phases has no other structure of this formula, so none was compared."], "structure": {"cell": {"a": 4.241, "b": 3.974, "c": 7.862, "beta": 92.34}, "sites": [["Au", "1a", 0, 0, 0], ["Au", "1a", 0.4507, 0, 0.7476], ["Au", "1b", 0.6673, 0.5, 0.5238], ["Al", "1b", 0.0506, 0.5, 0.7789], ["Bi", "1a", 0.1099, 0, 0.3947], ["Bi", "1b", 0.5507, 0.5, 0.1366]], "relaxed_in": "r²SCAN", "before_relaxation": {"source": "a calculated one from the Alexandria database", "space_group": "P1", "cell": {"a": 3.987, "b": 4.227, "c": 7.995, "alpha": 86.78, "beta": 89.49, "gamma": 90}, "sites": [["Au", "1a", 0, 0, 0], ["Au", "1a", 0.0169, 0.4484, 0.2505], ["Au", "1a", 0.5123, 0.6276, 0.4851], ["Al", "1a", 0.5075, 0.0256, 0.2287], ["Bi", "1a", 0.0094, 0.0875, 0.6094], ["Bi", "1a", 0.503, 0.5341, 0.8694]]}}, "values": {"formation_energy_eV_per_atom": -0.084, "energy_above_hull_meV_per_atom": 86, "cohesive_energy_eV_per_atom": 3.15, "band_gap_eV": 0.0, "states_at_fermi_level_per_eV_per_atom": 0.35, "unenhanced_sommerfeld_coefficient_mJ_per_K2_per_mol_of_atoms": 0.82, "density_g_per_cm3": 12.99, "volume_Å3_per_atom": 22.07, "magnetic_order": "none", "formation_energy_with_spin_orbit_eV_per_atom": -0.065, "band_gap_with_spin_orbit_eV": 0.0, "states_at_fermi_level_with_spin_orbit_per_eV_per_atom": 0.35, "dimensions_of_bonding": 3, "is_polar": true, "nearest_neighbours_Å": {"Au–Al": 2.53, "Au–Bi": 2.94}, "neighbours": {"Au1": "2 Al at 2.65 Å, 2 Au at 2.81 and 3.00 Å and 5 Bi (2 at 2.98, 1 at 3.12 and 2 at 3.22 Å)", "Au2": "4 Al (2 at 2.63 and 2 at 3.23 Å), 4 Au (1 at 2.81, 2 at 2.83 and 1 at 3.00 Å) and 1 Bi at 3.08 Å", "Au3": "1 Al at 2.53 Å, 2 Au at 2.83 Å and 5 Bi (2 at 2.94, 1 at 3.06 and 2 at 3.22 Å)", "Al": "8 Au (5 at 2.53 to 2.65 and 3 at 3.23 to 3.36 Å) and 1 Bi at 3.45 Å", "Bi1": "6 Au at 2.94 to 3.22 Å and 2 Bi at 3.44 Å", "Bi2": "5 Au (2 at 2.98, 1 at 3.06 and 2 at 3.22 Å), 2 Bi at 3.44 Å and 1 Al at 3.45 Å"}, "shortest_distances_of_other_pairs_Å": {"Al–Al": 3.97}, "lowest_mixture_of_other_formulas": [{"formula": "Au8Al3", "space_group": "R-3c", "share_of_atoms": 0.458, "formation_energy_eV_per_atom": -0.274, "structure_is_from": "the Materials Project"}, {"formula": "Bi", "share_of_atoms": 0.333}, {"formula": "Au4Al", "space_group": "P2_13", "share_of_atoms": 0.208, "formation_energy_eV_per_atom": -0.212, "structure_is_from": "the Materials Project"}], "energy_above_that_mixture_meV_per_atom": 86}, "notes_on_the_results": {"notes": ["DFT reaches this structure both by itself and after a learned potential has taken the relaxation's first steps. No distortion of lower symmetry was looked for, except any that an order of spins or orbitals brings, so the crystal may be unstable against one.", "The crystal's relaxation began in space group P1 with 6 atoms in the primitive cell, and ended within 0.03 Å of the higher symmetry of space group Pm.", "No lower state came from starting with parallel spins."]}, "run_times": {"relaxation_and_ground_state": ["The learned potential PET-MAD, first guess at the structure, which DFT may not use (6 atoms): 12 s on 4 vCPUs (AMD EPYC).", "Our DFT code, r²SCAN single point, 6 runs (6 atoms): from 14 s (252 k-points, light settings) to 69 s (700 k-points) on 4 vCPUs, summing to 2.8 min.", "Our DFT code, r²SCAN relaxation, 3 runs (6 atoms): from 8 s (120 k-points, 4 steps) to 21 s (700 k-points, 4 steps) on 16 vCPUs (AMD EPYC), summing to 46 s.", "Our DFT code, r²SCAN single point with band energies (6 atoms, 336 k-points, bands at 460 k-points): 17 s on 16 vCPUs (AMD EPYC).", "Our DFT code, r²SCAN single point with density of states (6 atoms, 144 k-points, 1,152-point k-mesh for the density of states): 10 s on 16 vCPUs (AMD EPYC).", "Our DFT code, r²SCAN+SOC single point with density of states (6 atoms, 144 k-points, 1,152-point k-mesh for the density of states): 38 s on 16 vCPUs (AMD EPYC).", "Together these used 42 vCPU-minutes."]}}